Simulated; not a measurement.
{"formula": "Sr5Tl3", "space_group": "I4/mcm", "property": "Bader charges", "method": {"name": "r²SCAN, with Bader's analysis of the density", "program": "our DFT code", "known_error": "In our tests on over 100 crystals, our DFT code's and VASP's mean charges of an element differed by 0.01 e in the median, and by about 0.3 e at most, in perchlorates, where our DFT code's match a calculation with all the electrons."}, "notes": ["Sites are numbered by element in the order of the structure's list, and are given only where an element's atoms differ by 0.05 e or more.", "A Bader charge is not an oxidation state: in a salt it's usually smaller, and in an alloy it also counts how the atoms share the space.", "Our own script averages the atoms' charges, and gives any maximum of the density on a bond between two like atoms of a non-metal or metalloid to those atoms.", "The values leave out spin–orbit coupling.", "The remaining notes are on the crystal's structure and ground state.", "r²SCAN can give a metal moments that are too large, or that the real one lacks, and can choose the wrong order."], "caution": "Some of these results are doubtful; see the notes after them.", "structure": {"cell": {"a": 8.864, "c": 16.023}, "sites": [["Sr", "4c", 0, 0, 0], ["Sr", "16l", 0.1726, 0.6726, 0.1441], ["Tl", "4a", 0, 0, 0.25], ["Tl", "8h", 0.3782, 0.8782, 0]], "relaxed_in": "r²SCAN", "starting_structure": "a calculated one from the Materials Project"}, "values": {"mean_charges_e": null}, "ground_state": {"method": "r²SCAN", "program": "our DFT code", "energy_above_hull_meV_per_atom": 17, "magnetic_order": "antiferromagnetic"}, "notes_on_the_results": {"notes": ["A run for this analysis departs from the ground state's: a moment differs by 0.39 μB. So one of the two isn't converged, or they are in different states. For that reason its figures, which follow, don't count as the crystal's values.", "Bader charges, in e, as each element's mean: Sr +1.23 and Tl −2.05.", "Where an element's atoms differ, their charges by site are: Tl1 −2.48 and Tl2 −1.87 to −1.81.", "The atoms' regions have mean volumes, in Å³, of: Sr 26.1 and Tl 61.4.", "The remaining notes are on the crystal's structure and ground state.", "In its magnetic order, a distortion strains the crystal by up to 0.5% and shifts atoms by up to 0.02 Å, which is averaged out in the structure that is given.", "Spin–orbit coupling takes the ground state's density of states at the Fermi level from 0.61 to 0.85 per eV per atom. So large a change may come from a sharp peak, and is then unreliable.", "Spin–orbit coupling takes the ground state's largest spin moment from 0.19 to 0.10 μB."]}, "run_times": {"this_property": ["Our DFT code, r²SCAN single point with Bader charges (32 atoms, 108 k-points, spin-polarised): 2.2 h on 32 vCPUs (Intel Xeon)."]}}